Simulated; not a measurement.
{"series": "Nb on Zn in InGaZnO₄", "what_changes": "the dopant's concentration, and with it the shape of its ordered array", "about": "These values are gathered from the members' own records, and the series may have further members that aren't given here. A pair of members is compared in the methods that have both. The methods disagree on it if two put it in opposite orders, each by more than any stated margin, and it's otherwise too close to tell if one is within that margin. Signs are counted likewise. A percentage is null where the mean size is within the margin. Agreement between methods doesn't show that they're right.", "quantities": [{"quantity": "free electrons for each dopant, with holes negative", "methods_and_checks": ["Plane-wave PAW calculations in VASP 6.6.1 (our patched build) of ordered supercells with the undoped lattice, on r²SCAN's structures (with rVV10 in a layered host), with no spin–orbit coupling. Our own script unfolds their bands onto the host's."], "members": [{"member": "4% of the Zn sites (4.9×10²⁰ cm⁻³)", "note": "In r²SCAN, TASK and LAK it has a moment. In r²SCAN its own states pin the Fermi level, so its carriers are a rough estimate, which is very sensitive to its bonds and the k-mesh. In r²SCAN and TASK its effect on the Fermi level is uncertain.", "r²SCAN": 2.37, "TASK": 2.0, "LAK": 2.0}, {"member": "6.25% of the Zn sites (7.7×10²⁰ cm⁻³)", "note": "In r²SCAN, TASK and LAK it has a moment. In r²SCAN, TASK and LAK its own states pin the Fermi level, so its carriers are a rough estimate, which is very sensitive to its bonds and the k-mesh.", "r²SCAN": 1.52, "TASK": 1.24, "LAK": 1.39}, {"member": "11.1% of the Zn sites (1.4×10²¹ cm⁻³)", "note": "In HSE06, r²SCAN, TASK and LAK it has a moment. In HSE06 its carriers are neither clearly free nor clearly bound. In TASK and LAK its effect on the Fermi level is uncertain. In LAK it mixes so much with the band that its mass is rough.", "r²SCAN": 1.0, "TASK": 1.0, "LAK": 1.0}, {"member": "25% of the Zn sites (3.1×10²¹ cm⁻³)", "note": "In HSE06, r²SCAN, TASK and LAK it has a moment. In HSE06, r²SCAN, TASK and LAK a band edge isn't well defined.", "HSE06": 1.0, "r²SCAN": 1.0, "TASK": 1.0, "LAK": 1.0}], "agreement": {"margin": 0.15, "all methods": {"on_each_member's_sign": {"agree": 4, "disagree": 0}, "on_each_pair's_order": {"agree": 5, "disagree": 0, "too_close_to_tell": 1}}, "TASK against r²SCAN": {"on_each_member's_sign": {"agree": 4, "disagree": 0}, "on_each_pair's_order": {"agree": 5, "disagree": 0, "too_close_to_tell": 1}, "mean_difference": -0.163, "mean_absolute_difference_as_percent_of_the_mean_size": 11.0, "mean_absolute_difference_in_changes_between_members_as_percent_of_their_mean_size": 30.0}, "LAK against r²SCAN": {"on_each_member's_sign": {"agree": 4, "disagree": 0}, "on_each_pair's_order": {"agree": 5, "disagree": 0, "too_close_to_tell": 1}, "mean_difference": -0.125, "mean_absolute_difference_as_percent_of_the_mean_size": 8.5, "mean_absolute_difference_in_changes_between_members_as_percent_of_their_mean_size": 26.8}}}, {"quantity": "the change in the gap between the host's band edges, at the undoped lattice, in eV", "methods_and_checks": ["Plane-wave PAW calculations in VASP 6.6.1 (our patched build) of ordered supercells with the undoped lattice, on r²SCAN's structures (with rVV10 in a layered host), with no spin–orbit coupling. Our own script unfolds their bands onto the host's. None of these functionals has the carriers' dynamical screening, which narrows a real doped crystal's gap, and only the hybrid has part of their exchange. The gap's narrowing by carriers missed our check: for Si in β-Ga₂O₃ and Zn in GaAs, HSE06 gave only about 12% of that inferred from measurements, and the meta-GGAs about 5%. For 11 isovalent dopants in tetrahedral hosts and In₂O₃, HSE06's change of gap, with the lattice free, always had the measured sign, and a median error of 0.02 eV, or 18% (15 to 34% in the meta-GGAs). It missed our check on the differences between one host's dopants. The array's shape matters. For 147 dopants in two shapes of cell, scaled to one concentration, r²SCAN's change of gap differed by a median of 0.012 eV (28% of it), and for one in ten by over 0.04 eV, or more than its own size. The edges are the host's own, at 0.33 of the way from Γ to Z and at Γ, and each is the mean of any states that the dopant splits, at one k-point of the cell. Its own states, a split-off one or another valley may lie further into the gap."], "members": [{"member": "4% of the Zn sites (4.9×10²⁰ cm⁻³)", "note": "In r²SCAN, TASK and LAK it has a moment. In r²SCAN its own states pin the Fermi level, so its carriers are a rough estimate, which is very sensitive to its bonds and the k-mesh. In r²SCAN and TASK its effect on the Fermi level is uncertain.", "r²SCAN": -0.006, "TASK": -0.006, "LAK": 0.016}, {"member": "6.25% of the Zn sites (7.7×10²⁰ cm⁻³)", "note": "In r²SCAN, TASK and LAK it has a moment. In r²SCAN, TASK and LAK its own states pin the Fermi level, so its carriers are a rough estimate, which is very sensitive to its bonds and the k-mesh.", "r²SCAN": 0.065, "TASK": 0.048, "LAK": 0.086}, {"member": "11.1% of the Zn sites (1.4×10²¹ cm⁻³)", "note": "In HSE06, r²SCAN, TASK and LAK it has a moment. In HSE06 its carriers are neither clearly free nor clearly bound. In TASK and LAK its effect on the Fermi level is uncertain. In LAK it mixes so much with the band that its mass is rough.", "HSE06": 0.038, "r²SCAN": 0.192, "TASK": 0.162, "LAK": 0.213}, {"member": "25% of the Zn sites (3.1×10²¹ cm⁻³)", "note": "In HSE06, r²SCAN, TASK and LAK it has a moment. In HSE06, r²SCAN, TASK and LAK a band edge isn't well defined."}], "agreement": {"margin": 0.01, "all methods": {"on_each_member's_sign": {"agree": 2, "disagree": 0, "too_close_to_tell": 1}, "on_each_pair's_order": {"agree": 3, "disagree": 0}}, "TASK against r²SCAN": {"on_each_member's_sign": {"agree": 2, "disagree": 0, "too_close_to_tell": 1}, "on_each_pair's_order": {"agree": 3, "disagree": 0}, "mean_difference": -0.0157, "mean_absolute_difference_as_percent_of_the_mean_size": 17.9, "mean_absolute_difference_in_changes_between_members_as_percent_of_their_mean_size": 15.2}, "LAK against r²SCAN": {"on_each_member's_sign": {"agree": 2, "disagree": 0, "too_close_to_tell": 1}, "on_each_pair's_order": {"agree": 3, "disagree": 0}, "mean_difference": 0.0213, "mean_absolute_difference_as_percent_of_the_mean_size": 24.3, "mean_absolute_difference_in_changes_between_members_as_percent_of_their_mean_size": 0.5}}}, {"quantity": "the change in the gap once the lattice is free, in eV", "methods_and_checks": ["Plane-wave PAW calculations in VASP 6.6.1 (our patched build) of ordered supercells with the undoped lattice, on r²SCAN's structures (with rVV10 in a layered host), with no spin–orbit coupling. Our own script unfolds their bands onto the host's. None of these functionals has the carriers' dynamical screening, which narrows a real doped crystal's gap, and only the hybrid has part of their exchange. The gap's narrowing by carriers missed our check: for Si in β-Ga₂O₃ and Zn in GaAs, HSE06 gave only about 12% of that inferred from measurements, and the meta-GGAs about 5%. For 11 isovalent dopants in tetrahedral hosts and In₂O₃, HSE06's change of gap, with the lattice free, always had the measured sign, and a median error of 0.02 eV, or 18% (15 to 34% in the meta-GGAs). It missed our check on the differences between one host's dopants. The array's shape matters. For 147 dopants in two shapes of cell, scaled to one concentration, r²SCAN's change of gap differed by a median of 0.012 eV (28% of it), and for one in ten by over 0.04 eV, or more than its own size. The edges are the host's own, at 0.33 of the way from Γ to Z and at Γ, and each is the mean of any states that the dopant splits, at one k-point of the cell. Its own states, a split-off one or another valley may lie further into the gap. To that is added the undoped host's change of gap, in r²SCAN, under the strain that would free the doped cell."], "members": [{"member": "4% of the Zn sites (4.9×10²⁰ cm⁻³)", "note": "In r²SCAN, TASK and LAK it has a moment. In r²SCAN its own states pin the Fermi level, so its carriers are a rough estimate, which is very sensitive to its bonds and the k-mesh. In r²SCAN and TASK its effect on the Fermi level is uncertain.", "r²SCAN": -0.038, "TASK": -0.039, "LAK": -0.017}, {"member": "6.25% of the Zn sites (7.7×10²⁰ cm⁻³)", "note": "In r²SCAN, TASK and LAK it has a moment. In r²SCAN, TASK and LAK its own states pin the Fermi level, so its carriers are a rough estimate, which is very sensitive to its bonds and the k-mesh.", "r²SCAN": 0.025, "TASK": 0.008, "LAK": 0.046}, {"member": "11.1% of the Zn sites (1.4×10²¹ cm⁻³)", "note": "In HSE06, r²SCAN, TASK and LAK it has a moment. In HSE06 its carriers are neither clearly free nor clearly bound. In TASK and LAK its effect on the Fermi level is uncertain. In LAK it mixes so much with the band that its mass is rough.", "HSE06": -0.025, "r²SCAN": 0.129, "TASK": 0.098, "LAK": 0.149}, {"member": "25% of the Zn sites (3.1×10²¹ cm⁻³)", "note": "In HSE06, r²SCAN, TASK and LAK it has a moment. In HSE06, r²SCAN, TASK and LAK a band edge isn't well defined."}], "agreement": {"margin": 0.01, "all methods": {"on_each_member's_sign": {"agree": 1, "disagree": 1, "too_close_to_tell": 1}, "on_each_pair's_order": {"agree": 3, "disagree": 0}}, "TASK against r²SCAN": {"on_each_member's_sign": {"agree": 2, "disagree": 0, "too_close_to_tell": 1}, "on_each_pair's_order": {"agree": 3, "disagree": 0}, "mean_difference": -0.0163, "mean_absolute_difference_as_percent_of_the_mean_size": 25.5, "mean_absolute_difference_in_changes_between_members_as_percent_of_their_mean_size": 18.0}, "LAK against r²SCAN": {"on_each_member's_sign": {"agree": 3, "disagree": 0}, "on_each_pair's_order": {"agree": 3, "disagree": 0}, "mean_difference": 0.0207, "mean_absolute_difference_as_percent_of_the_mean_size": 32.3, "mean_absolute_difference_in_changes_between_members_as_percent_of_their_mean_size": 0.6}}}, {"quantity": "the Fermi level's depth into the conduction band, in eV", "methods_and_checks": ["Plane-wave PAW calculations in VASP 6.6.1 (our patched build) of ordered supercells with the undoped lattice, on r²SCAN's structures (with rVV10 in a layered host), with no spin–orbit coupling. Our own script unfolds their bands onto the host's. The rise of the absorption edge, or of the Fermi level over the valence edge, missed our check: for 10 donors in oxides and GaN, HSE06's was always above the measured one, by a median of 0.24 eV, or 82%, and the meta-GGAs' by 0.23 to 0.29 eV. It had the right order in 39 of the 41 pairs of one lab's samples that differ by over 0.05 eV. Between two shapes of cell, for 120 donors and acceptors in r²SCAN, the dopant's effect on the Fermi level differed by a median of 0.006 eV (2% of its depth), and for one in ten by over 0.04 eV (9%). Its effect on the mass differed by under 4% of the mass for nine in ten."], "members": [{"member": "4% of the Zn sites (4.9×10²⁰ cm⁻³)", "note": "In r²SCAN, TASK and LAK it has a moment. In r²SCAN its own states pin the Fermi level, so its carriers are a rough estimate, which is very sensitive to its bonds and the k-mesh. In r²SCAN and TASK its effect on the Fermi level is uncertain.", "r²SCAN": 1.213, "TASK": 1.035}, {"member": "6.25% of the Zn sites (7.7×10²⁰ cm⁻³)", "note": "In r²SCAN, TASK and LAK it has a moment. In r²SCAN, TASK and LAK its own states pin the Fermi level, so its carriers are a rough estimate, which is very sensitive to its bonds and the k-mesh.", "r²SCAN": 1.238, "TASK": 1.012, "LAK": 1.128}, {"member": "11.1% of the Zn sites (1.4×10²¹ cm⁻³)", "note": "In HSE06, r²SCAN, TASK and LAK it has a moment. In HSE06 its carriers are neither clearly free nor clearly bound. In TASK and LAK its effect on the Fermi level is uncertain. In LAK it mixes so much with the band that its mass is rough.", "TASK": 1.24, "LAK": 1.296}, {"member": "25% of the Zn sites (3.1×10²¹ cm⁻³)", "note": "In HSE06, r²SCAN, TASK and LAK it has a moment. In HSE06, r²SCAN, TASK and LAK a band edge isn't well defined.", "HSE06": 2.059, "r²SCAN": 1.934, "TASK": 1.875, "LAK": 1.898}], "agreement": {"margin": 0.03, "all methods": {"on_each_member's_sign": {"agree": 4, "disagree": 0}, "on_each_pair's_order": {"agree": 4, "disagree": 0, "too_close_to_tell": 1}}, "r²SCAN against TASK": {"on_each_member's_sign": {"agree": 3, "disagree": 0}, "on_each_pair's_order": {"agree": 2, "disagree": 0, "too_close_to_tell": 1}, "mean_difference": 0.154, "mean_absolute_difference_as_percent_of_the_mean_size": 11.8, "mean_absolute_difference_in_changes_between_members_as_percent_of_their_mean_size": 19.4}, "LAK against TASK": {"on_each_member's_sign": {"agree": 3, "disagree": 0}, "on_each_pair's_order": {"agree": 3, "disagree": 0}, "mean_difference": 0.065, "mean_absolute_difference_as_percent_of_the_mean_size": 4.7, "mean_absolute_difference_in_changes_between_members_as_percent_of_their_mean_size": 10.8}}}, {"quantity": "the electrons' optical mass, in free electron masses", "methods_and_checks": ["Plane-wave PAW calculations in VASP 6.6.1 (our patched build) of ordered supercells with the undoped lattice, on r²SCAN's structures (with rVV10 in a layered host), with no spin–orbit coupling. Our own script unfolds their bands onto the host's. The masses missed our check against measured plasma energies: for 10 pairs of host and dopant, HSE06's median error was 32%, and the meta-GGAs' 19 to 34%. In HSE06, Mo in In₂O₃ got no mass, and counts as a miss. P in Ge was within 1%, Sn in In₂O₃ about 10% too light, C in GaAs 45% too heavy, and Nb in SrTiO₃ 65% too light. Two labs' masses for Al in ZnO themselves differ by a factor of 1.8. Between two shapes of cell, for 120 donors and acceptors in r²SCAN, the dopant's effect on the Fermi level differed by a median of 0.006 eV (2% of its depth), and for one in ten by over 0.04 eV (9%). Its effect on the mass differed by under 4% of the mass for nine in ten."], "members": [{"member": "4% of the Zn sites (4.9×10²⁰ cm⁻³)", "note": "In r²SCAN, TASK and LAK it has a moment. In r²SCAN its own states pin the Fermi level, so its carriers are a rough estimate, which is very sensitive to its bonds and the k-mesh. In r²SCAN and TASK its effect on the Fermi level is uncertain.", "r²SCAN": 0.441, "TASK": 0.423}, {"member": "6.25% of the Zn sites (7.7×10²⁰ cm⁻³)", "note": "In r²SCAN, TASK and LAK it has a moment. In r²SCAN, TASK and LAK its own states pin the Fermi level, so its carriers are a rough estimate, which is very sensitive to its bonds and the k-mesh.", "TASK": 0.449, "LAK": 0.44}, {"member": "11.1% of the Zn sites (1.4×10²¹ cm⁻³)", "note": "In HSE06, r²SCAN, TASK and LAK it has a moment. In HSE06 its carriers are neither clearly free nor clearly bound. In TASK and LAK its effect on the Fermi level is uncertain. In LAK it mixes so much with the band that its mass is rough.", "TASK": 0.485, "LAK": 0.507}, {"member": "25% of the Zn sites (3.1×10²¹ cm⁻³)", "note": "In HSE06, r²SCAN, TASK and LAK it has a moment. In HSE06, r²SCAN, TASK and LAK a band edge isn't well defined.", "HSE06": 0.611, "r²SCAN": 0.66, "TASK": 0.651, "LAK": 0.646}], "agreement": {"margin": 0.05, "all methods": {"on_each_member's_sign": {"agree": 4, "disagree": 0}, "on_each_pair's_order": {"agree": 3, "disagree": 0, "too_close_to_tell": 1}}, "LAK against TASK": {"on_each_member's_sign": {"agree": 3, "disagree": 0}, "on_each_pair's_order": {"agree": 2, "disagree": 0, "too_close_to_tell": 1}, "mean_difference": 0.00267, "mean_absolute_difference_as_percent_of_the_mean_size": 2.3, "mean_absolute_difference_in_changes_between_members_as_percent_of_their_mean_size": 15.3}, "r²SCAN against TASK": {"on_each_member's_sign": {"agree": 2, "disagree": 0}, "on_each_pair's_order": {"agree": 1, "disagree": 0}, "mean_difference": 0.0135, "mean_absolute_difference_as_percent_of_the_mean_size": 2.5, "mean_absolute_difference_in_changes_between_members_as_percent_of_their_mean_size": 3.9}}}, {"quantity": "the electrons' optical mass over that of the undoped host's rigid bands with as many, less one, in %", "methods_and_checks": ["Plane-wave PAW calculations in VASP 6.6.1 (our patched build) of ordered supercells with the undoped lattice, on r²SCAN's structures (with rVV10 in a layered host), with no spin–orbit coupling. Our own script unfolds their bands onto the host's. Between two shapes of cell, for 120 donors and acceptors in r²SCAN, the dopant's effect on the Fermi level differed by a median of 0.006 eV (2% of its depth), and for one in ten by over 0.04 eV (9%). Its effect on the mass differed by under 4% of the mass for nine in ten."], "members": [{"member": "4% of the Zn sites (4.9×10²⁰ cm⁻³)", "note": "In r²SCAN, TASK and LAK it has a moment. In r²SCAN its own states pin the Fermi level, so its carriers are a rough estimate, which is very sensitive to its bonds and the k-mesh. In r²SCAN and TASK its effect on the Fermi level is uncertain.", "r²SCAN": 1.0, "TASK": 0.0}, {"member": "6.25% of the Zn sites (7.7×10²⁰ cm⁻³)", "note": "In r²SCAN, TASK and LAK it has a moment. In r²SCAN, TASK and LAK its own states pin the Fermi level, so its carriers are a rough estimate, which is very sensitive to its bonds and the k-mesh.", "TASK": 7.0, "LAK": 4.0}, {"member": "11.1% of the Zn sites (1.4×10²¹ cm⁻³)", "note": "In HSE06, r²SCAN, TASK and LAK it has a moment. In HSE06 its carriers are neither clearly free nor clearly bound. In TASK and LAK its effect on the Fermi level is uncertain. In LAK it mixes so much with the band that its mass is rough.", "TASK": 2.0, "LAK": 9.0}, {"member": "25% of the Zn sites (3.1×10²¹ cm⁻³)", "note": "In HSE06, r²SCAN, TASK and LAK it has a moment. In HSE06, r²SCAN, TASK and LAK a band edge isn't well defined.", "HSE06": -4.0, "r²SCAN": 1.0, "TASK": 0.0, "LAK": 1.0}], "agreement": {"margin": 8.0, "all methods": {"on_each_member's_sign": {"agree": 0, "disagree": 0, "too_close_to_tell": 4}, "on_each_pair's_order": {"agree": 0, "disagree": 0, "too_close_to_tell": 4}}, "LAK against TASK": {"on_each_member's_sign": {"agree": 0, "disagree": 0, "too_close_to_tell": 3}, "on_each_pair's_order": {"agree": 0, "disagree": 0, "too_close_to_tell": 3}, "mean_difference": 1.67, "mean_absolute_difference_as_percent_of_the_mean_size": null, "mean_absolute_difference_in_changes_between_members_as_percent_of_their_mean_size": null}, "r²SCAN against TASK": {"on_each_member's_sign": {"agree": 0, "disagree": 0, "too_close_to_tell": 2}, "on_each_pair's_order": {"agree": 0, "disagree": 0, "too_close_to_tell": 1}, "mean_difference": 1.0, "mean_absolute_difference_as_percent_of_the_mean_size": null, "mean_absolute_difference_in_changes_between_members_as_percent_of_their_mean_size": null}}}, {"quantity": "the rise of the vertical absorption edge with electrons, at the undoped lattice, in eV", "methods_and_checks": ["Plane-wave PAW calculations in VASP 6.6.1 (our patched build) of ordered supercells with the undoped lattice, on r²SCAN's structures (with rVV10 in a layered host), with no spin–orbit coupling. Our own script unfolds their bands onto the host's. None of these functionals has the carriers' dynamical screening, which narrows a real doped crystal's gap, and only the hybrid has part of their exchange. The rise of the absorption edge, or of the Fermi level over the valence edge, missed our check: for 10 donors in oxides and GaN, HSE06's was always above the measured one, by a median of 0.24 eV, or 82%, and the meta-GGAs' by 0.23 to 0.29 eV. It had the right order in 39 of the 41 pairs of one lab's samples that differ by over 0.05 eV."], "members": [{"member": "4% of the Zn sites (4.9×10²⁰ cm⁻³)", "note": "In r²SCAN, TASK and LAK it has a moment. In r²SCAN its own states pin the Fermi level, so its carriers are a rough estimate, which is very sensitive to its bonds and the k-mesh. In r²SCAN and TASK its effect on the Fermi level is uncertain.", "r²SCAN": 1.21, "TASK": 1.031}, {"member": "6.25% of the Zn sites (7.7×10²⁰ cm⁻³)", "note": "In r²SCAN, TASK and LAK it has a moment. In r²SCAN, TASK and LAK its own states pin the Fermi level, so its carriers are a rough estimate, which is very sensitive to its bonds and the k-mesh.", "r²SCAN": 1.305, "TASK": 1.06, "LAK": 1.214}, {"member": "11.1% of the Zn sites (1.4×10²¹ cm⁻³)", "note": "In HSE06, r²SCAN, TASK and LAK it has a moment. In HSE06 its carriers are neither clearly free nor clearly bound. In TASK and LAK its effect on the Fermi level is uncertain. In LAK it mixes so much with the band that its mass is rough.", "TASK": 1.406, "LAK": 1.516}, {"member": "25% of the Zn sites (3.1×10²¹ cm⁻³)", "note": "In HSE06, r²SCAN, TASK and LAK it has a moment. In HSE06, r²SCAN, TASK and LAK a band edge isn't well defined."}], "agreement": {"margin": 0.03, "all methods": {"on_each_member's_sign": {"agree": 3, "disagree": 0}, "on_each_pair's_order": {"agree": 1, "disagree": 0, "too_close_to_tell": 1}}, "r²SCAN against TASK": {"on_each_member's_sign": {"agree": 2, "disagree": 0}, "on_each_pair's_order": {"agree": 0, "disagree": 0, "too_close_to_tell": 1}, "mean_difference": 0.212, "mean_absolute_difference_as_percent_of_the_mean_size": 20.3, "mean_absolute_difference_in_changes_between_members_as_percent_of_their_mean_size": null}, "LAK against TASK": {"on_each_member's_sign": {"agree": 2, "disagree": 0}, "on_each_pair's_order": {"agree": 1, "disagree": 0}, "mean_difference": 0.132, "mean_absolute_difference_as_percent_of_the_mean_size": 10.7, "mean_absolute_difference_in_changes_between_members_as_percent_of_their_mean_size": 12.7}}}, {"quantity": "the lattice's mean linear strain over the dopants' density, in Å³", "methods_and_checks": [{"for": ["4% of the Zn sites (4.9×10²⁰ cm⁻³)", "6.25% of the Zn sites (7.7×10²⁰ cm⁻³)"], "about": "r²SCAN in VASP 6.6.1 (our patched build): the stress of an ordered supercell, relaxed at the undoped lattice, over the host's stiffness. Against measured lattices, for 17 dopants in Si, Ge, diamond, GaAs, GaSb and two oxides, the median error in the strain over the dopants' density was 0.25 Å³, or 9%, with every sign right, which passed our check. In those oxides, Nb's in SrTiO₃ was 1% too large, and Sn's in In₂O₃ 37% too small. It has no layered host. "}, {"for": ["11.1% of the Zn sites (1.4×10²¹ cm⁻³)", "25% of the Zn sites (3.1×10²¹ cm⁻³)"], "about": "r²SCAN in VASP 6.6.1 (our patched build): the stress of an ordered supercell, relaxed at the undoped lattice, over the host's stiffness. Against measured lattices, for 17 dopants in Si, Ge, diamond, GaAs, GaSb and two oxides, the median error in the strain over the dopants' density was 0.25 Å³, or 9%, with every sign right, which passed our check. In those oxides, Nb's in SrTiO₃ was 1% too large, and Sn's in In₂O₃ 37% too small. It has no layered host."}], "members": [{"member": "4% of the Zn sites (4.9×10²⁰ cm⁻³)", "note": "In r²SCAN, TASK and LAK it has a moment. In r²SCAN its own states pin the Fermi level, so its carriers are a rough estimate, which is very sensitive to its bonds and the k-mesh. In r²SCAN and TASK its effect on the Fermi level is uncertain.", "r²SCAN": 5.17}, {"member": "6.25% of the Zn sites (7.7×10²⁰ cm⁻³)", "note": "In r²SCAN, TASK and LAK it has a moment. In r²SCAN, TASK and LAK its own states pin the Fermi level, so its carriers are a rough estimate, which is very sensitive to its bonds and the k-mesh.", "r²SCAN": 4.16}, {"member": "11.1% of the Zn sites (1.4×10²¹ cm⁻³)", "note": "In HSE06, r²SCAN, TASK and LAK it has a moment. In HSE06 its carriers are neither clearly free nor clearly bound. In TASK and LAK its effect on the Fermi level is uncertain. In LAK it mixes so much with the band that its mass is rough.", "r²SCAN": 3.72}, {"member": "25% of the Zn sites (3.1×10²¹ cm⁻³)", "note": "In HSE06, r²SCAN, TASK and LAK it has a moment. In HSE06, r²SCAN, TASK and LAK a band edge isn't well defined.", "r²SCAN": 3.54}]}]}